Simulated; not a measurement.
{"case": "H as an interstitial at the interface of C49-TiSi₂(010) on Si(001)", "method": "The results below are calculated by density functional theory, and not measured. Each follows the name of its functional. The learned potential PET-MAD relaxed 301 starting structures. From its lowest, the roomiest holes and displacements of the best, r²SCAN in our DFT code (PAW, 500 eV, Gaussian smearing of 0.1 eV) relaxed 35 to 0.02 eV/Å on a shifted 3×3 k-mesh, and gave the listed sites' values on 6×6. The slab has a dipole correction. Its two ends are held, at the distance that PET-MAD's relaxation or else the clean cell gave, unless r²SCAN's stress across it was over 0.3 GPa and so reset that. HSE06, also in our DFT code, ran on the whole cell at r²SCAN's structures. Its value is its difference from r²SCAN on 4×4, added to r²SCAN's. Taking that on 3×3 instead moves the energies and shifts that are given by up to 0.04 eV. For 3 of HSE06's sites our DFT code warned that a state with a gap or unpaired electrons might lie lower, which wasn't pursued. Band edges are the bulk crystal's in the same functional, placed in the cell by the potential at its atoms. For the lower density, only each region's lowest site, and any undistorted rival of a distorted one, were relaxed again by r²SCAN in a wider cell, with spin where they had it and values on 3×3. The meshes leave a change of under about 0.03 eV between the densities unresolved. A site has spin only where a moment is given. Nothing has spin–orbit coupling.", "check_against_measurements": "This method failed its check against measurements: r²SCAN missed 14 segregation and partition energies at silicides and germanides by 0.46 eV (root mean square), against 0.28 eV for guessing zero, though nearly all of those rest on one study each and about half weren't at equilibrium. Its shifts at the lowest site missed 22 measured changes in the effective barrier, mostly at unknown densities of dopant, by 0.26 eV, against 0.29 eV for guessing no change, and had the right sign for only 11 of the 15 that were 0.1 eV or more. No measurement tested the segregation energy from the semiconductor's interior, which site is lowest, the barriers themselves, or any value in HSE06 or at the lower density.", "numerical_checks": "In 24 cases at contacts, r²SCAN single points in VASP came within 0.08 eV of our DFT code's for one segregation energy each and any shift, and a finer k-mesh moved those by up to 0.04 eV. A longer search found no lower site for that energy but for a form of Se in Si that only a dense sheet can take. A slab thinner by a fifth moved four dopants' energies at one contact by up to 0.07 eV from the semiconductor's interior and 0.13 eV from the metal's.", "limits": "This is one ordered interface at 0 K, with one dopant atom in each cell. It has no steps, dislocations, vacancies, clusters or second phases, which can dominate a real sample, and nothing tests whether so much of the dopant would dissolve.", "interface": "Calculated figures here are r²SCAN's, unless another method is named. C49-TiSi₂ (space group Cmcm, with a = 3.53, b = 13.52 and c = 3.57 Å before straining) is laid with its (010) face on Si(001), and its [0 0 1] direction along the semiconductor's [1 3 0]. The semiconductor has r²SCAN's own lattice, and the contact is strained to fit it, by −3.4% along that direction and −2.4% across it. That leaves it under a mean compression of 8.3 GPa, which a relaxed film lacks. That stress raises a dopant's energy inside the contact by about 0.26 eV for each 5 Å³ that it adds, and does the opposite for one that shrinks the crystal. This orientation was picked because it fits a small cell, and needn't be the one in which a real film grows. The Si ends in a plane of 4 Si, with 1 bond between those atoms. The next plane has 5 Si, and the one over it 5 Ti. The bonds from the semiconductor to the contact, up to 1.2 times the sum of the covalent radii, are 6 Si–Si of 2.36 to 2.56 Å and 4 Si–Ti of 2.67 to 2.79 Å. The slab has 29 Å of the semiconductor under 17 Å of the contact. The contact's far face is held on the strained crystal's sites, and is bare. Hydrogen closes every bond of the semiconductor's far face. The learned potential PET-MAD searched over where each crystal ends and how the two lie, with single atoms of Ti and Si added or removed, and r²SCAN relaxed 10 of its lowest structures. The lowest of those was taken. Short anneals with that potential then found no lower arrangement of the same atoms, and in r²SCAN another is only 0.10 eV higher. The search may have missed a lower structure, and kept only abrupt ones, so any mixing or further reaction of the two crystals is left out. The structure wasn't compared with a measured one.", "definitions": "The segregation energy is that of the cell with H on the lowest site found at the interface, less that with it on the lowest found in one side's interior, both as an interstitial. It is negative where the dopant prefers the interface, which reaches from about 2.9 Å under the boundary to 4.7 Å over it. The boundary is the height at which Si, below, meets C49-TiSi₂. The energies in sites count from that lowest site at the interface. Every cell is neutral and has one dopant, so in an interior too the dopants form a sheet. Its carriers can pass to the other side, 1 to 2 nm away, so that reference isn't a bulk crystal's at a set Fermi level. The shift is the doped cell's barrier for electrons less the clean cell's, from the electrostatic potential at the deep atoms of each side, so that it includes any band bending in the first 1 to 2 nm. The barrier for holes changes by as much the other way. A barrier lies between the Fermi level and a band edge of bulk Si, and is negative where the Fermi level is in that band. H was also tried in place of Si or Ti, with DFT only where the potential put that near the lowest. Sites that replace different atoms are compared at the chemical potentials that the crystals Si and TiSi₂ set.", "warnings": ["Some of these results are doubtful; see the notes after them."], "dopant_density_in_1e14_per_cm2": 1.69, "segregation_energy_eV": {"from the interior of Si": {"r2SCAN": -1.54, "HSE06": -1.64}, "from the interior of C49-TiSi₂": {"r2SCAN": -0.93, "HSE06": -0.94}}, "electron_barrier_shift_eV": {"r2SCAN": 0.02, "HSE06": 0.05}, "lowest_site_at_the_interface": {"relaxed_in": "r2SCAN", "place": "the interface", "sort": "as an interstitial", "height_over_the_boundary_A": -0.1, "neighbours": "1 Si at 1.57 Å and 1 Ti at 1.93 Å"}, "partition_energy_eV": {"inside C49-TiSi₂ less inside Si": {"r2SCAN": -0.61, "HSE06": -0.71}}, "barriers_eV": {"r2SCAN": {"clean": {"for electrons": 0.4, "for holes": 0.38}, "doped": {"for electrons": 0.42, "for holes": 0.36}}, "HSE06": {"clean": {"for electrons": 0.53, "for holes": 0.62}, "doped": {"for electrons": 0.58, "for holes": 0.57}}}, "at_a_lower_density_in_r2SCAN": {"dopant_density_in_1e14_per_cm2": 0.84, "segregation_energy_eV": {"from the interior of Si": -1.47, "from the interior of C49-TiSi₂": -0.85}, "electron_barrier_shift_eV": 0.05, "neighbours_at_the_interface": "1 Si at 1.57 Å and 1 Ti at 1.92 Å"}, "over_all_sorts_of_site_in_r2SCAN": {"lowest_sort": {"at the interface": "as an interstitial", "inside Si": "as an interstitial", "inside C49-TiSi₂": "in place of Si"}, "segregation_energy_eV": {"from the interior of Si": -1.54, "from the interior of C49-TiSi₂": -0.77}, "electron_barrier_shift_eV": 0.02}, "sites": [{"relaxed_in": "r2SCAN", "place": "the interior of Si", "sort": "as an interstitial", "height_over_the_boundary_A": -13.8, "neighbours": "2 Si at 1.61 Å", "counts_as_the_interface": false, "energy_eV": {"r2SCAN": 1.54}, "raises_the_upper_ends_levels_against_the_lowers_by_eV": {"r2SCAN": 0.41}}, {"relaxed_in": "r2SCAN", "place": "the interior of Si", "sort": "as an interstitial", "height_over_the_boundary_A": -12.4, "neighbours": "2 Si at 1.61 Å", "counts_as_the_interface": false, "energy_eV": {"r2SCAN": 1.54, "HSE06": 1.64}, "raises_the_upper_ends_levels_against_the_lowers_by_eV": {"r2SCAN": 0.4}}, {"relaxed_in": "r2SCAN", "place": "the interface", "sort": "as an interstitial", "height_over_the_boundary_A": -0.1, "neighbours": "1 Si at 1.57 Å and 1 Ti at 1.93 Å", "counts_as_the_interface": true, "energy_eV": {"r2SCAN": 0.0, "HSE06": 0.0}, "electron_barrier_shift_eV": {"r2SCAN": 0.02, "HSE06": 0.05}}, {"relaxed_in": "r2SCAN", "place": "the interface", "sort": "as an interstitial", "height_over_the_boundary_A": 0.0, "neighbours": "1 Si at 1.62 Å and 1 Ti at 1.99 Å", "counts_as_the_interface": true, "energy_eV": {"r2SCAN": 0.06}, "electron_barrier_shift_eV": {"r2SCAN": 0.06}}, {"relaxed_in": "r2SCAN", "place": "the interface", "sort": "as an interstitial", "height_over_the_boundary_A": 0.0, "neighbours": "1 Si at 1.64 Å and 1 Ti at 1.88 Å", "counts_as_the_interface": true, "energy_eV": {"r2SCAN": 0.05, "HSE06": -0.03}, "electron_barrier_shift_eV": {"r2SCAN": 0.01, "HSE06": 0.0}}, {"relaxed_in": "r2SCAN", "place": "the first atomic layer of C49-TiSi₂", "sort": "in place of Si", "height_over_the_boundary_A": 1.3, "neighbours": "2 Ti at 1.94 to 1.96 Å", "replaces_atom": 94, "moved_off_that_site_A": 0.9, "counts_as_the_interface": true, "energy_eV": {"r2SCAN": 0.0}, "electron_barrier_shift_eV": {"r2SCAN": 0.05}}, {"relaxed_in": "r2SCAN", "place": "the interface", "sort": "as an interstitial", "height_over_the_boundary_A": 1.5, "neighbours": "1 Si at 1.77 Å and 2 Ti at 1.86 to 1.87 Å", "largest_move_of_another_atom_A": 0.8, "counts_as_the_interface": true, "energy_eV": {"r2SCAN": 0.11}, "electron_barrier_shift_eV": {"r2SCAN": 0.02}}, {"relaxed_in": "r2SCAN", "place": "the interior of C49-TiSi₂", "sort": "in place of Si", "height_over_the_boundary_A": 7.7, "neighbours": "3 Ti at 1.99 to 2.06 Å", "replaces_atom": 134, "moved_off_that_site_A": 1.1, "counts_as_the_interface": false, "energy_eV": {"r2SCAN": 0.77}}, {"relaxed_in": "r2SCAN", "place": "the interior of C49-TiSi₂", "sort": "as an interstitial", "height_over_the_boundary_A": 12.1, "neighbours": "2 Si at 1.76 to 1.77 Å and 2 Ti at 1.86 Å", "counts_as_the_interface": false, "energy_eV": {"r2SCAN": 0.93}}, {"relaxed_in": "r2SCAN", "place": "the interior of C49-TiSi₂", "sort": "as an interstitial", "height_over_the_boundary_A": 12.2, "neighbours": "2 Si at 1.73 to 1.84 Å and 2 Ti at 1.87 Å", "counts_as_the_interface": false, "energy_eV": {"r2SCAN": 0.93, "HSE06": 0.94}}], "change_in_an_electrons_potential_energy": {"about": "In r²SCAN, with the dopant on that lowest site: the median over the other atoms in slices of 4 Å, against the deep atoms of Si.", "height_over_the_boundary_A": [-29, -26, -23, -19, -14, -10, -6, -2, 2, 7, 10, 14, 17], "eV": [0.0, 0.0, 0.0, 0.0, 0.0, 0.0, -0.01, 0.0, -0.04, -0.02, -0.02, -0.02, -0.02]}, "structures": {"about": "Cartesian positions in Å, both relaxed in r²SCAN. The doped one has the lowest site at the interface, and began from PET-MAD's relaxed structure. Atoms count from 1.", "cell": [[7.6993, 0.0, 0.0], [0.0, 7.6993, 0.0], [0.0, 0.0, 61.1547]], "boundary_z": 37.22, "held_atoms": [1, 2, 9, 10, 17, 18, 25, 26, 33, 34, 35, 36, 37, 38, 39, 40, 141, 143, 144, 149, 151, 152, 157, 159, 160, 165, 167, 168, 173, 175, 176], "clean": ["Si 3.557 3.854 7.873", "Si 3.905 5.779 9.159", "Si 5.825 1.930 10.520", "Si 5.788 3.855 11.880", "Si 0.014 0.005 13.240", "Si 0.016 1.930 14.601", "Si 1.941 5.780 15.962", "Si 1.941 0.005 17.323", "Si 3.558 0.004 7.873", "Si 3.905 1.929 9.159", "Si 5.825 5.779 10.520", "Si 5.788 0.005 11.880", "Si 0.014 3.855 13.240", "Si 0.016 5.780 14.601", "Si 1.941 1.930 15.962", "Si 1.941 3.856 17.323", "Si 7.406 3.855 7.877", "Si 0.056 5.780 9.162", "Si 1.976 1.930 10.520", "Si 1.939 3.855 11.880", "Si 3.864 0.005 13.241", "Si 3.866 1.930 14.602", "Si 5.791 5.780 15.963", "Si 5.791 0.006 17.325", "Si 7.405 0.005 7.877", "Si 0.055 1.930 9.162", "Si 1.977 5.780 10.520", "Si 1.939 0.005 11.880", "Si 3.864 3.855 13.241", "Si 3.866 5.780 14.602", "Si 5.791 1.930 15.963", "Si 5.791 3.855 17.325", "H 2.084 3.853 7.670", "H 4.124 3.854 6.500", "H 2.085 0.004 7.669", "H 4.125 0.004 6.500", "H 0.270 3.855 6.503", "H 5.932 3.857 7.678", "H 5.931 0.006 7.679", "H 0.269 0.005 6.503", "Si 3.865 3.856 18.685", "Si 3.865 5.781 20.047", "Si 5.790 1.931 21.404", "Si 5.790 3.855 22.765", "Si 0.012 0.007 24.131", "Si 0.013 1.932 25.493", "Si 1.941 5.781 26.832", "Si 1.935 7.697 28.195", "Si 3.852 3.857 29.578", "Si 3.865 0.006 18.685", "Si 3.864 1.931 20.046", "Si 5.791 5.781 21.406", "Si 5.791 0.008 22.765", "Si 0.011 3.855 24.130", "Si 0.007 5.780 25.491", "Si 1.941 1.932 26.847", "Si 1.947 3.865 28.195", "Si 3.840 0.003 29.572", "Si 0.017 3.856 18.685", "Si 0.017 5.780 20.047", "Si 1.941 1.931 21.411", "Si 1.941 3.857 22.774", "Si 3.871 0.007 24.130", "Si 3.869 1.931 25.493", "Si 5.791 5.781 26.871", "Si 5.788 0.012 28.233", "Si 0.042 3.861 29.572", "Si 0.017 0.006 18.685", "Si 0.018 1.931 20.046", "Si 1.941 5.781 21.410", "Si 1.941 0.006 22.774", "Si 3.869 3.856 24.131", "Si 3.875 5.782 25.491", "Si 5.791 1.931 26.862", "Si 5.794 3.851 28.233", "Si 0.031 0.006 29.578", "Si 3.858 5.783 30.941", "Si 5.791 1.932 32.186", "Si 5.746 3.801 33.576", "Si 7.690 7.697 35.047", "Si 0.005 1.911 36.420", "Si 3.450 6.584 38.231", "Si 3.818 1.926 30.931", "Si 5.791 5.782 32.290", "Si 5.836 0.063 33.577", "Si 7.598 3.819 35.003", "Si 7.041 5.776 36.259", "Si 1.941 1.935 37.767", "Si 0.025 5.780 30.941", "Si 1.941 1.932 32.390", "Si 1.907 3.900 33.739", "Si 3.984 0.047 35.004", "Si 3.878 1.955 36.421", "Si 6.501 0.504 38.177", "Si 0.065 1.937 30.931", "Si 1.941 5.782 32.319", "Si 1.975 7.664 33.739", "Si 3.892 3.867 35.048", "Si 4.540 5.789 36.260", "Si 5.080 3.367 38.178", "Ti 1.166 7.320 38.961", "Ti 6.557 0.385 42.940", "Si 1.170 7.319 43.556", "Si 7.329 6.559 40.881", "Si 0.401 1.165 40.927", "Ti 4.208 1.212 38.957", "Ti 1.941 1.936 42.971", "Si 4.256 1.167 43.559", "Si 2.696 0.401 40.921", "Si 3.481 2.706 40.927", "Ti 2.716 4.250 38.961", "Ti 0.389 5.016 42.934", "Si 2.711 4.252 43.556", "Si 1.185 3.470 40.921", "Si 1.941 5.785 40.912", "Ti 7.373 2.658 38.957", "Ti 5.024 3.486 42.940", "Si 7.325 2.704 43.559", "Si 5.790 1.936 40.916", "Si 6.557 4.242 40.883", "Ti 5.791 5.785 38.748", "Ti 3.493 6.555 42.934", "Si 5.790 5.785 43.573", "Si 4.252 5.012 40.881", "Si 5.024 7.328 40.883", "Si 0.433 4.986 38.231", "Ti 2.710 0.396 45.803", "Si 0.400 1.162 45.160", "Ti 5.790 1.936 45.805", "Si 3.481 2.709 45.160", "Ti 4.252 5.016 45.806", "Si 1.941 5.785 45.165", "Ti 1.171 3.476 45.803", "Si 6.561 4.243 45.169", "Ti 7.329 6.555 45.806", "Si 5.020 7.327 45.169", "Ti 0.401 1.166 49.816", "Si 2.710 0.396 50.507", "Si 1.171 7.326 47.814", "Si 1.941 1.936 47.817", "Ti 4.250 1.166 52.649", "Si 1.941 1.936 52.151", "Si 2.711 0.397 54.654", "Si 3.480 2.706 54.655", "Ti 3.481 2.706 49.816", "Si 5.790 1.936 50.507", "Si 4.251 1.166 47.815", "Si 5.020 3.476 47.819", "Ti 7.330 2.706 52.649", "Si 5.020 3.476 52.151", "Si 5.790 1.936 54.654", "Si 6.560 4.246 54.655", "Ti 1.941 5.786 49.816", "Si 4.250 5.016 50.507", "Si 2.710 4.246 47.814", "Si 3.480 6.557 47.819", "Ti 5.790 5.786 52.649", "Si 3.481 6.556 52.150", "Si 4.250 5.016 54.654", "Si 5.020 7.326 54.655", "Ti 6.560 4.246 49.818", "Si 1.171 3.476 50.507", "Si 7.330 2.706 47.815", "Si 0.401 5.015 47.819", "Ti 2.710 4.246 52.649", "Si 0.401 5.016 52.150", "Si 1.171 3.476 54.654", "Si 1.941 5.786 54.655", "Ti 5.021 7.326 49.818", "Si 7.330 6.556 50.507", "Si 5.790 5.786 47.816", "Si 6.561 0.396 47.819", "Ti 1.171 7.326 52.649", "Si 6.560 0.396 52.151", "Si 7.330 6.556 54.654", "Si 0.401 1.166 54.655"], "doped": ["Si 3.557 3.854 7.775", "Si 3.905 5.779 9.061", "Si 5.826 1.944 10.421", "Si 5.796 3.872 11.779", "Si 0.024 0.034 13.138", "Si 0.032 1.962 14.498", "Si 1.959 5.823 15.858", "Si 1.964 0.052 17.218", "Si 3.558 0.004 7.775", "Si 3.905 1.929 9.061", "Si 5.827 5.793 10.420", "Si 5.797 0.023 11.779", "Si 0.024 3.883 13.138", "Si 0.032 5.812 14.498", "Si 1.959 1.974 15.858", "Si 1.964 3.902 17.218", "Si 7.406 3.855 7.779", "Si 0.056 5.780 9.064", "Si 1.978 1.944 10.420", "Si 1.948 3.872 11.779", "Si 3.874 0.034 13.139", "Si 3.882 1.962 14.499", "Si 5.808 5.823 15.859", "Si 5.814 0.053 17.219", "Si 7.405 0.005 7.779", "Si 0.055 1.930 9.064", "Si 1.979 5.794 10.421", "Si 1.948 0.023 11.780", "Si 3.874 3.883 13.139", "Si 3.882 5.812 14.499", "Si 5.809 1.974 15.859", "Si 5.814 3.902 17.220", "H 2.084 3.853 7.572", "H 4.124 3.854 6.402", "H 2.085 0.004 7.571", "H 4.125 0.004 6.402", "H 0.270 3.855 6.405", "H 5.932 3.857 7.580", "H 5.931 0.006 7.581", "H 0.269 0.005 6.405", "Si 3.890 3.914 18.579", "Si 3.896 5.842 19.939", "Si 5.823 2.004 21.295", "Si 5.828 3.930 22.656", "Si 0.052 0.094 24.021", "Si 0.059 2.024 25.379", "Si 1.989 5.883 26.719", "Si 1.988 7.800 28.085", "Si 3.903 3.972 29.466", "Si 3.890 0.064 18.579", "Si 3.895 1.992 19.939", "Si 5.823 5.853 21.298", "Si 5.829 0.084 22.656", "Si 0.052 3.943 24.018", "Si 0.053 5.871 25.379", "Si 1.986 2.032 26.737", "Si 1.999 3.971 28.082", "Si 3.904 0.125 29.450", "Si 0.042 3.914 18.579", "Si 0.047 5.842 19.940", "Si 1.973 2.003 21.303", "Si 1.979 3.933 22.662", "Si 3.910 0.095 24.019", "Si 3.913 2.022 25.383", "Si 5.837 5.883 26.757", "Si 5.845 0.121 28.112", "Si 0.095 3.980 29.457", "Si 0.042 0.064 18.579", "Si 0.048 1.992 19.939", "Si 1.974 5.854 21.301", "Si 1.979 0.082 22.664", "Si 3.909 3.942 24.020", "Si 3.920 5.873 25.378", "Si 5.840 2.037 26.746", "Si 5.844 3.957 28.120", "Si 0.082 0.119 29.466", "Si 3.926 5.910 30.814", "Si 5.861 2.056 32.070", "Si 5.814 3.908 33.481", "Si 7.722 7.822 34.937", "Si 0.253 2.121 36.154", "Si 3.461 6.514 38.097", "Si 3.880 2.043 30.821", "Si 5.839 5.894 32.189", "Si 5.887 0.192 33.455", "Si 7.724 4.043 34.830", "Si 7.092 5.901 36.193", "Si 1.941 1.921 37.746", "Si 0.077 5.898 30.835", "Si 1.997 2.063 32.274", "Si 2.020 4.060 33.581", "Si 4.044 0.204 34.881", "Si 3.873 2.079 36.366", "Si 6.504 0.348 38.628", "Si 0.126 2.059 30.809", "Si 2.016 5.938 32.183", "Si 2.023 7.803 33.635", "Si 3.957 3.990 34.955", "Si 4.561 5.955 36.118", "Si 4.994 3.360 38.224", "Ti 1.171 7.286 38.940", "Ti 6.542 0.365 42.936", "Si 1.150 7.297 43.567", "Si 7.313 6.517 40.898", "Si 0.385 1.137 40.922", "Ti 4.181 1.160 38.947", "Ti 1.926 1.910 42.966", "Si 4.239 1.143 43.566", "Si 2.685 0.369 40.910", "Si 3.458 2.671 40.918", "Ti 2.683 4.230 38.961", "Ti 0.381 4.983 42.952", "Si 2.698 4.223 43.563", "Si 1.160 3.445 40.908", "Si 1.924 5.757 40.916", "Ti 7.332 2.654 38.894", "Ti 5.010 3.456 42.947", "Si 7.312 2.677 43.571", "Si 5.769 1.904 40.914", "Si 6.544 4.209 40.898", "Ti 5.765 5.707 38.868", "Ti 3.465 6.530 42.954", "Si 5.776 5.762 43.571", "Si 4.231 4.974 40.901", "Si 4.998 7.283 40.908", "Si 0.413 4.998 38.129", "Ti 2.702 0.377 45.807", "Si 0.390 1.143 45.173", "Ti 5.780 1.917 45.810", "Si 3.471 2.687 45.167", "Ti 4.241 4.997 45.808", "Si 1.930 5.763 45.168", "Ti 1.160 3.456 45.809", "Si 6.550 4.225 45.172", "Ti 7.319 6.537 45.809", "Si 5.010 7.306 45.173", "Ti 0.396 1.158 49.819", "Si 2.706 0.390 50.507", "Si 1.163 7.312 47.818", "Si 1.933 1.922 47.820", "Ti 4.250 1.166 52.649", "Si 1.941 1.935 52.151", "Si 2.711 0.397 54.654", "Si 3.480 2.706 54.655", "Ti 3.476 2.698 49.819", "Si 5.786 1.930 50.508", "Si 4.244 1.153 47.819", "Si 5.012 3.463 47.822", "Ti 7.330 2.706 52.649", "Si 5.020 3.474 52.152", "Si 5.790 1.936 54.654", "Si 6.560 4.246 54.655", "Ti 1.935 5.778 49.819", "Si 4.246 5.010 50.507", "Si 2.703 4.232 47.818", "Si 3.473 6.543 47.821", "Ti 5.790 5.786 52.649", "Si 3.480 6.554 52.151", "Si 4.250 5.016 54.654", "Si 5.020 7.326 54.655", "Ti 6.555 4.238 49.820", "Si 1.166 3.470 50.507", "Si 7.322 2.692 47.818", "Si 0.394 5.001 47.821", "Ti 2.710 4.246 52.649", "Si 0.400 5.015 52.152", "Si 1.171 3.476 54.654", "Si 1.941 5.786 54.655", "Ti 5.016 7.317 49.819", "Si 7.326 6.550 50.508", "Si 5.783 5.772 47.819", "Si 6.553 0.383 47.823", "Ti 1.171 7.326 52.649", "Si 6.560 0.395 52.152", "Si 7.330 6.556 54.654", "Si 0.401 1.166 54.655", "H -0.987 2.310 37.094"]}, "notes_on_the_results": {"warnings": ["In r²SCAN the fit leaves C49-TiSi₂ under a mean pressure of 8.3 GPa, which can move a misfitting dopant's energy there by tenths of an eV from a relaxed film's.", "Inside C49-TiSi₂, r²SCAN puts H 0.16 eV lower in place of Si, so the main value from there isn't counted from its lowest site."]}, "run_times": ["r²SCAN relaxation in our DFT code, 43 runs (176 to 353 atoms): 179 to 1,309 s each on 16 vCPUs (AMD EPYC).", "search of the dopant's sites with the learned potential PET-MAD (176 atoms): 687 s on 16 vCPUs (Intel Xeon).", "r²SCAN single point in our DFT code, 25 runs (2 to 352 atoms): 3 to 957 s each on 16 vCPUs (AMD EPYC, Intel Xeon).", "HSE06 single point in our DFT code, 5 runs (176 to 177 atoms): 273 to 773 s each on 60 vCPUs (AMD EPYC, Intel Xeon).", "HSE06 single point in our DFT code, 5 runs (176 to 177 atoms): 324 to 374 s each on 32 vCPUs (AMD EPYC).", "r²SCAN single point in our DFT code, 3 runs (353 atoms): 262 to 444 s each on 32 vCPUs (AMD EPYC).", "r²SCAN band edges of a bulk crystal in our DFT code, 2 runs (2 atoms): 5 s each on 16 vCPUs (AMD EPYC).", "HSE06 band edges of a bulk crystal in our DFT code (2 atoms): 7 s on 16 vCPUs (AMD EPYC)."]}